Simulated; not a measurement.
{"formula": "Mg6AuIn", "space_group": "P-6m2", "property": "electric field gradients and quadrupole couplings", "method": {"name": "r²SCAN", "program": "dft", "known_error": "These runs use's own PAW data, which differ from the ground state's."}, "notes": ["The gradients are for atoms at rest. Vzz is the tensor's principal value of largest size. A coupling is the size of eQVzz/h, for the isotope's tabulated quadrupole moment Q (Stone, IAEA, INDC(NDS)-0833, 2021). A site's number counts its element's sites in the structure's order.", "Spin–orbit coupling is left out, which can move the gradients at and beside Au and In. In our tests it moved some heavy elements' by next to nothing, and Bi's in Bi₂Se₃ by over half."], "caution": "Some of these results are doubtful; see the notes after them.", "structure": {"cell": {"a": 6.213, "c": 4.873}, "sites": [["Mg", "3j", 0.5003, 0.4997, 0], ["Mg", "3k", 0.8403, 0.1597, 0.5], ["Au", "1a", 0, 0, 0], ["In", "1d", "1/3", "2/3", 0.5]], "relaxed_in": "r²SCAN", "starting_structure": "a calculated one from the Open Quantum Materials Database"}, "values": {"sites": {"Mg1": {"Vzz_1e21_V_per_m2": 0.15, "asymmetry": 0.28, "isotope": "25Mg", "quadrupole_coupling_size_MHz": 0.723, "highest_NQR_line_MHz": 0.214}, "Mg2": {"Vzz_1e21_V_per_m2": 0.58, "asymmetry": 0.1, "isotope": "25Mg", "quadrupole_coupling_size_MHz": 2.81, "highest_NQR_line_MHz": 0.843}, "Au": {"Vzz_1e21_V_per_m2": -4.13, "asymmetry": 0.0, "Vzz_axis": "along c", "isotope": "197Au", "quadrupole_coupling_size_MHz": 54.6, "highest_NQR_line_MHz": 27.3}, "In": {"Vzz_1e21_V_per_m2": -2.33, "asymmetry": 0.0, "isotope": "115In", "quadrupole_coupling_size_MHz": 43.4, "highest_NQR_line_MHz": 7.24}}}, "ground_state": {"method": "r²SCAN", "program": "dft", "energy_above_hull_meV_per_atom": 48, "magnetic_order": "none"}, "notes_on_the_results": {"notes": ["By Löwdin's projections in the DFT code, Au's d orbitals hold 9.80 electrons, and dxy + dx²−y² − (dxz + dyz)/2 − dz² is +0.01, with z along the axis of Vzz. These counts move charge from anions to cations, so they compare only between sites with like neighbours, and to about 0.03 electron. A positive imbalance makes Vzz more positive, but uneven p orbitals, which aren't counted, often outweigh it.", "The gradient at Au is less sure than the known error says. Those of linear gold(I) were 11 to 38% too small, and those of square-planar gold(III) up to 1.9 mm/s off, most of all where the measured one is near zero.", "At Mg1, Mg2 and In, a coarser mesh of k-points may change the gradient by up to a quarter, or by 0.04 × 10²¹ V/m² where it is small."]}, "run_times": {"this_property": ["r²SCAN single point with electric field gradients (8 atoms, 2,873 k-points): 60 s on 4 vCPUs (Intel Xeon).", "r²SCAN single point with electric field gradients on a coarser k-mesh as a check (8 atoms, 1,300 k-points): 27 s on 4 vCPUs (Intel Xeon).", "r²SCAN single point (8 atoms, 640 k-points): 24 s on 4 vCPUs (Intel Xeon).", "Together these used 7.4 vCPU-minutes."]}}